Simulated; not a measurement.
{"material": "amorphous Ge₁₅S₅₀Te₃₅", "nominal_atomic_percent": {"Ge": 15.0, "S": 50.0, "Te": 35.0}, "how_its_cells_were_made": "A learned potential (a NEP) cooled 6 melts of about 100 atoms (starting temperature 1200 K) at 0.7 K/ps, under 0.3 GPa, and another, PET-MAD, annealed them. VASP, in r²SCAN+rVV10 without spin, then relaxed each glass's atoms and volume at 0 K. The melts were cooled under a load, which was chosen to bring six trial glasses near their measured densities. So fast a quench leaves more disorder than a real glass has, and the composition may really crystallise or unmix.", "cell": "Number 6 of 6. One cell's values scatter about the glass's.", "atoms_in_the_cell": {"Ge": 15, "S": 50, "Te": 35}, "structure": {"method": "A learned potential's quench, last relaxed in r²SCAN+rVV10 by our DFT code.", "cubic_cell_side_angstrom": 14.441, "positions_angstrom": {"Ge": [[6.24, 13.42, 1.44], [13.7, 5.15, 6.23], [13.24, 4.02, 3.09], [3.4, 11.54, 1.55], [11.06, 6.29, 4.21], [9.84, 9.07, 6.05], [10.75, 12.01, 4.55], [7.68, 6.81, 4.59], [11.69, 2.19, 1.56], [4.93, 6.47, 6.68], [1.95, 9.34, 2.81], [11.73, 11.41, 7.75], [8.43, 2.7, 0.7], [9.47, 14.39, 2.53], [1.88, 7.29, 5.59]], "S": [[11.27, 0.06, 1.17], [0.42, 4.14, 4.59], [3.65, 13.5, 12.49], [2.23, 7.19, 3.39], [5.28, 13.88, 3.4], [11.48, 2.79, 3.7], [12.61, 11.68, 5.73], [2.89, 5.59, 6.61], [7.05, 8.64, 3.47], [2.86, 9.08, 6.52], [5.28, 7.95, 12.65], [10.99, 9.3, 7.96], [6.11, 0.58, 14.25], [9.1, 5.47, 3.53], [1.28, 8.81, 12.13], [8.34, 7.55, 6.61], [11.48, 5.17, 6.11], [13.33, 11.72, 9.25], [5.4, 11.55, 0.6], [14.22, 7.32, 6.33], [6.92, 10.3, 9.47], [6.91, 4.29, 0.6], [8.3, 1.83, 2.76], [13.82, 2.83, 1.29], [8.25, 10.81, 12.94], [13.11, 11.17, 12.9], [6.08, 5.34, 5.11], [10.47, 3.41, 0.14], [11.09, 8.49, 4.31], [14.18, 3.83, 7.93], [11.22, 8.64, 0.22], [2.1, 13.25, 1.38], [5.74, 6.33, 8.74], [14.33, 9.8, 3.49], [3.93, 2.61, 4.6], [11.35, 11.06, 11.98], [8.95, 11.01, 5.44], [8.08, 0.92, 13.78], [10.21, 13.02, 7.98], [3.57, 10.65, 3.61], [12.55, 6.08, 2.57], [8.31, 12.65, 1.81], [4.68, 9.98, 12.28], [11.29, 11.32, 2.49], [9.94, 11.79, 13.42], [4.82, 8.63, 6.03], [0.54, 1.32, 10.7], [2.3, 9.78, 0.66], [10.12, 14.15, 4.64], [6.46, 13.72, 8.13]], "Te": [[9.19, 5.75, 9.79], [7.44, 4.96, 12.72], [8.6, 2.53, 8.02], [13.67, 11.89, 2.37], [2.74, 4.26, 0.98], [0.75, 10.43, 8.42], [13.73, 8.72, 13.84], [13.48, 5.03, 9.96], [3.28, 0.77, 3.02], [1.23, 3.3, 11.95], [3.95, 5.36, 10.11], [2.03, 6.21, 13.6], [4.98, 14.2, 10.25], [10.16, 7.97, 11.05], [0.45, 8.16, 9.99], [14.06, 14.09, 12.23], [2.78, 2.0, 6.68], [7.69, 12.06, 10.84], [1.3, 12.51, 5.77], [2.67, 1.93, 13.92], [11.7, 0.38, 8.63], [11.09, 3.78, 10.53], [3.93, 12.72, 6.55], [7.97, 8.41, 1.27], [13.56, 5.88, 13.29], [8.37, 1.71, 10.6], [4.49, 10.02, 9.94], [10.92, 0.29, 11.19], [5.56, 3.5, 11.28], [10.53, 6.72, 13.51], [0.56, 0.8, 5.72], [2.68, 13.77, 8.8], [5.37, 7.67, 0.55], [6.38, 1.26, 6.85], [1.77, 12.29, 11.84]]}}, "density": {"method": "The volume that VASP's r²SCAN+rVV10 gave after the learned potential's quench.", "known_error": "It was about 4% under the measured density in 32 chalcogenide glasses and films.", "g_per_cm3": 3.95}, "thermal_conductivity": {"method": "Calculated by the harmonic theory of Allen and Feldman, in r²SCAN+rVV10 without spin, by our plane-wave PAW DFT code. That relaxed the cell's atoms again at its volume, to 0.003 eV/Å, and found its force constants by perturbation theory, at 300 eV and Γ. They were interpolated to 4×4×4 wavevectors. The long-ranged forces of the Born charges are left out in this cell, where the filled and empty levels at that k-point, which may be a defect's, lie within 0.5 eV, and the levels there are smeared by 0.05 eV. A mode's diffusivity sums its couplings to the others by the heat flux, and we gave that sum's delta function a Gaussian's standard deviation of 0.46 meV, which is four spacings of the lower half of the modes. The modes have Bose–Einstein statistics, and the structure is frozen at every temperature. Anharmonicity, the long free paths of sound waves, any electrons' heat and a film's interfaces are left out.", "known_error": "It usually reads low, and it failed its check on changes. For about 35 chalcogenide glasses and films at room temperature, it gave a median of about 0.75 of the measured value, and 0.6 to 1.15 for eight in ten. Most bulk selenides read about 0.7, as did Ge₂Sb₂Te₅, the best-measured film, while one laboratory's films and two Te-rich glasses mostly read high. It followed the changes among bulk Ge–Ga–Se glasses, but among like tellurides it did worse than assuming none. Other temperatures are unchecked, and many such glasses soften or crystallise below 600 K.", "at_300_k_w_per_m_k": 0.143, "along_x_y_and_z_at_300_k_w_per_m_k": [0.159, 0.163, 0.106], "by_temperature_w_per_m_k": {"100 K": 0.125, "150 K": 0.134, "200 K": 0.139, "250 K": 0.141, "300 K": 0.143, "400 K": 0.144, "500 K": 0.145, "600 K": 0.146}}, "run_times": ["r²SCAN+rVV10 relaxation, perturbation theory and Allen–Feldman sums in our DFT code (100 atoms): 664 s on 16 vCPUs (AMD EPYC)."]}